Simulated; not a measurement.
{"stack_from_the_bottom_up": "Ru(0001) | 7 atomic planes of N-terminated TiN(111) | RuAl(110)", "subject": "The electrical resistance and the adhesion of a thin crystalline layer between two conductors, as at the floor of a via in a chip's wiring.", "series": ["Ru(0001) | 7 atomic planes of N-terminated TiN(111) | another conductor (what changes is that conductor, and with it the match of the lattices)", "RuAl(110) | 7 atomic planes of N-terminated TiN(111) | another conductor (what changes is that conductor, and with it the match of the lattices)", "Films of N-terminated TiN(111) between Ru(0001) and RuAl(110) (what changes is the film's thickness)", "Liners between Ru(0001) and RuAl(110) (what changes is the liner, which is one sheet, a film of about 1 nm, or a few such films)"], "method": {"structure": "Plane-wave PAW r²SCAN in our DFT code, at 0 K, with a smooth cutoff centred on 510 eV and no spin–orbit coupling. The slab has 190 atoms and 76 Å², with vacuum beyond it and a dipole correction. Its crystals share one plane lattice, at which each bulk was relaxed along the normal. Each lead's outer planes keep that bulk's spacing, and the upper ones move as one block. The rest was relaxed with 10 k-points in the plane and 0.2 eV of Gaussian smearing, without spin.", "search": "The learned potentials PET-MAD-XS and PET-MAD proposed forms, in 360 relaxations and short anneals. Those varied each crystal's translation and twin, and the number of each lead's atoms at its face (by whole formula units), which come from or go to its bulk. 2 of 2 independent searches ended within 0.01 J/m² of PET-MAD's lowest. r²SCAN relaxed 3 forms, and the lowest that kept both leads' crystals whole is given. The faces, their terminations and orientation, and the repeat were chosen, and not searched. The interfaces were kept sharp, so mixing and reaction weren't tried.", "resistance": "Landauer transmission at zero bias between two semi-infinite perfect crystals, from plane-wave PAW DFT in our DFT code, in r²SCAN, PBEsol and LAK (the meta-GGA of Lebeda, Aschebrock and Kümmel), all on one structure. The junction's potential comes from a slab of 310 atoms, with about 15 Å or more of each crystal, k-points that span 38 Å or more, a Gaussian smearing of 0.1 eV and no search for lower electronic states. Each crystal's potential comes from a bulk run of its own. The plane waves fade out smoothly around 510 eV in r²SCAN, 480 eV in PBEsol and 570 eV in LAK. The conductance per area, G, is averaged over the electrons' energies at 300 K, with the atoms at rest, and is summed over 74 inequivalent k-points in r²SCAN, on a fixed mesh of 18×8. With G₁ and G₂ the perfect crystals' ballistic conductances, the specific resistance is 1/G − (1/G₁ + 1/G₂)/2, a formula that takes the arriving electrons' directions to be randomised. 1 fΩ m² is 10⁻¹⁵ Ω m².", "adhesion": "The work of adhesion parts two materials. A bare lead is left with a perfect, pure face, for which any atoms come from or go to its bulk, and a film stays on its other side. Each half keeps the stack's plane lattice, and was shaken and relaxed by r²SCAN, with no search for reconstructions. The energies are single points with 22 k-points and 0.15 eV of smearing, extrapolated to none, each with a search for lower electronic states, which tries other magnetic orders in r²SCAN only. PBEsol and RPBE use r²SCAN's structures, scaled evenly to their own mean volume of the two leads."}, "checks_and_errors": {"resistance": "This method missed its lab check. On sharp joins of 27 pairs of elemental metals, the main method differed from the resistances measured in cold, mostly sputtered multilayers by a factor of 1.8 on average, with 16 too high, and several off by over threefold. A magnet counted by a quarter of the sum of its two spins' resistances. Without the 4 pairs that mix most in those samples the mean factor was 1.6. Where two pairs' measurements differ by over 75%, it ordered them rightly 83% of the time. Through a layer of h-BN it was many orders of magnitude under the one measurement, whose transferred sheet may not have been in clean contact. We found no usable measurement for a conducting liner, a residue or a compound's join. As a second code, SIESTA with TBtrans repeated 88 of our smaller junctions in PBEsol, on the same structures and by the same formula. Of those, 53 had a liner or residue, and 81 were drawn at random. It gave no result on 2 more. It hadn't finished 2 more. Our DFT code's whole resistance differed from SIESTA's by a median 1.9%, and by at most 17%.", "adhesion": "Works of adhesion missed our lab check, on 12 similar pairs, nearly all with Cu. Clean cells at 0 K differed from the measurements, most of which were made hot, by 99% of their size on average (10 too high).", "our_tests_of_these_stacks": "In 12 stacks, longer leads with refined k-points moved the resistance by under 4%, but by 9% through graphene. In eight, denser k-points moved the work by under 1%. Relaxing 4 Å more of each lead moved the work by up to 3%, and the resistance by up to 4% in six joins and by 5, 9 and 21% through three crystalline films. In 11 such stacks drawn at random, a search of twice the effort from another seed found a form over 0.01 J/m² lower once, by 0.08 J/m². The match matters more: Mo(001) | TiN(001) | Mo(001) had about three times the resistance and twice the adhesion with Mo[100] along TiN[110], atom for atom, as with their cube axes aligned, at 8:9 cells. ", "limits": "The film has no vacancies or grain boundaries, and its atoms are at rest, so it lacks a real film's own resistivity, and its resistance needn't rise with its thickness. A real liner is often amorphous, off its formula or oxidised. A small repeat has no widely spaced misfit dislocations, and fixes the crystals' orientation and strain."}, "layers_in_r²SCAN": {"lower Ru": {"crystal": "hcp", "surface_cells": 12, "principal_strains_in_the_plane_percent": [2.4, -2.2], "strain_along_the_normal_percent": 0.0}, "TiN": {"crystal": "rock salt", "surface_cells": 10, "principal_strains_in_the_plane_percent": [2.1, -3.8], "height_from_its_lowest_atom_to_its_highest_A": 7.51, "mean_and_largest_distance_of_an_atom_from_its_crystal's_site_A": [0.08, 0.26], "least_angle_between_its_closest_rows_of_metal_atoms_and_those_of_the_crystal_below_deg": 27}, "upper RuAl": {"crystal": "CsCl type", "surface_cells": 6, "principal_strains_in_the_plane_percent": [2.4, -1.5], "strain_along_the_normal_percent": -0.2, "least_angle_between_its_closest_rows_of_metal_atoms_and_those_of_the_crystal_below_deg": 21}, "atoms_added_to_the_lower_and_the_upper_lead's_perfect_face": [0, 0]}, "resistance": {"by_method": {"r²SCAN": {"specific_resistance_fOhm_m2": 2.16, "conductance_per_fOhm_m2": 0.3531, "perfect_crystal's_ballistic_conductance_per_fOhm_m2": {"lower Ru": 1.68, "upper RuAl": 1.36}, "percent_of_channels_reflected": {"lower Ru": 78.9, "upper RuAl": 74.0}, "percent_that_must_reflect_for_want_of_a_channel_at_the_same_wavevector_of_this_cell": {"lower Ru": 24.0, "upper RuAl": 5.0}, "change_in_the_resistance_on_every_other_k_point_percent": -1.3}, "PBEsol": {"specific_resistance_fOhm_m2": 2.05, "conductance_per_fOhm_m2": 0.3683, "perfect_crystal's_ballistic_conductance_per_fOhm_m2": {"lower Ru": 1.67, "upper RuAl": 1.36}, "percent_of_channels_reflected": {"lower Ru": 77.9, "upper RuAl": 73.0}, "percent_that_must_reflect_for_want_of_a_channel_at_the_same_wavevector_of_this_cell": {"lower Ru": 23.0, "upper RuAl": 6.0}, "change_in_the_resistance_on_every_other_k_point_percent": -1.5}, "LAK": {"specific_resistance_fOhm_m2": 2.26, "conductance_per_fOhm_m2": 0.3418, "perfect_crystal's_ballistic_conductance_per_fOhm_m2": {"lower Ru": 1.69, "upper RuAl": 1.35}, "percent_of_channels_reflected": {"lower Ru": 79.7, "upper RuAl": 74.6}, "percent_that_must_reflect_for_want_of_a_channel_at_the_same_wavevector_of_this_cell": {"lower Ru": 24.0, "upper RuAl": 5.0}, "change_in_the_resistance_on_every_other_k_point_percent": -0.8}}, "range_across_methods_as_percent_of_their_mean": 9.7, "what_it_adds_to_a_via_of_10_by_10_nm_in_r²SCAN_ohm": 21.6}, "adhesion": {"lower Ru | TiN": {"work_of_adhesion_J_m2": {"r²SCAN": 2.73, "PBEsol": 3.37, "RPBE": 1.93}, "work_functions_of_the_parted_faces_in_r²SCAN_eV": {"lower half": 4.97, "upper half": 6.93}}, "TiN | upper RuAl": {"work_of_adhesion_J_m2": {"r²SCAN": 2.75, "PBEsol": 3.33, "RPBE": 2.0}, "work_functions_of_the_parted_faces_in_r²SCAN_eV": {"lower half": 6.91, "upper half": 4.77}}}, "with_copper_for_comparison": {"Cu(111) | 7 atomic planes of N-terminated TiN(111) | Cu(111)": {"specific_resistance_fOhm_m2": {"r²SCAN": 2.62, "PBEsol": 2.2, "LAK": 2.89}, "work_of_adhesion_J_m2": {"r²SCAN": 1.85, "PBEsol": 2.19, "RPBE": 0.94}}}, "bonds_and_charges_in_r²SCAN": {"lower Ru | TiN": {"spacing_of_the_two_first_layers_A": 1.75, "their_ranges_of_heights_A": [0.14, 0.34], "pairs_of_the_two_materials": {"Ru-N": {"shortest_A": 1.96, "within_2.59_A": {"per_nm2": 26.3, "mean_A": 2.18}}, "Ru-Ti": {"shortest_A": 2.86, "within_3.48_A": {"per_nm2": 28.9, "mean_A": 3.16}}}, "atoms_at_the_interface": {"lower Ru": {"Ru": {"atoms": 12, "mean_bader_charge_e": 0.3, "mean_hirshfeld_moment_muB": 0.0}}, "TiN": {"N": {"atoms": 10, "mean_bader_charge_e": -1.46, "mean_hirshfeld_moment_muB": 0.0}}}}, "TiN | upper RuAl": {"spacing_of_the_two_first_layers_A": 1.64, "their_ranges_of_heights_A": [0.27, 0.27], "pairs_of_the_two_materials": {"N-Al": {"shortest_A": 1.9, "within_2.3_A": {"per_nm2": 10.5, "mean_A": 2.02}}, "N-Ru": {"shortest_A": 1.93, "within_2.59_A": {"per_nm2": 14.4, "mean_A": 2.15}}, "Ti-Al": {"shortest_A": 2.82, "within_3.19_A": {"per_nm2": 7.9, "mean_A": 2.99}}, "Ti-Ru": {"shortest_A": 2.67, "within_3.48_A": {"per_nm2": 14.4, "mean_A": 3.04}}}, "atoms_at_the_interface": {"TiN": {"N": {"atoms": 10, "mean_bader_charge_e": -1.67, "mean_hirshfeld_moment_muB": 0.0}}, "upper RuAl": {"Ru": {"atoms": 6, "mean_bader_charge_e": -1.04, "mean_hirshfeld_moment_muB": 0.01}, "Al": {"atoms": 6, "mean_bader_charge_e": 2.23, "mean_hirshfeld_moment_muB": 0.0}}}}, "the leads' deeper relaxed planes": {"lower Ru": {"Ru": {"atoms": 24, "mean_bader_charge_e": 0.01, "mean_hirshfeld_moment_muB": 0.0}}, "upper RuAl": {"Ru": {"atoms": 12, "mean_bader_charge_e": -2.2, "mean_hirshfeld_moment_muB": -0.01}, "Al": {"atoms": 12, "mean_bader_charge_e": 2.11, "mean_hirshfeld_moment_muB": 0.0}}}, "net_bader_charge_e_per_nm2": {"lower Ru": 5.0, "TiN": -13.2, "upper RuAl": 8.1}}, "notes": ["r²SCAN found moments of up to 0.4 μB in the stack, 0.4 μB in the upper half of cut 1 and 0.5 μB in the upper half of cut 2, counting the slab's far faces. The other methods' single points lost them, so those moments may be an artefact of r²SCAN."], "structure": {"about": "The relaxed slab. Its first 24 atoms and its next 24 are perfect crystal, which the lower and the upper lead continue.", "cell_A": [[5.2905, 0.0, 0.0], [0.0, 14.3912, 0.0], [0.0, 0.0, 41.0]], "atoms_A": [["Ru", 0.0, 0.008, 8.63], ["Ru", 3.968, 2.407, 8.63], ["Ru", 2.645, 4.805, 8.63], ["Ru", 1.323, 7.204, 8.63], ["Ru", 0.0, 9.602, 8.63], ["Ru", 3.968, 12.001, 8.63], ["Ru", 2.645, 0.008, 8.63], ["Ru", 1.323, 2.407, 8.63], ["Ru", 0.0, 4.805, 8.63], ["Ru", 3.968, 7.204, 8.63], ["Ru", 2.645, 9.602, 8.63], ["Ru", 1.323, 12.001, 8.63], ["Ru", 1.323, 13.584, 6.5], ["Ru", 0.0, 1.591, 6.5], ["Ru", 3.968, 3.989, 6.5], ["Ru", 2.645, 6.388, 6.5], ["Ru", 1.323, 8.786, 6.5], ["Ru", 0.0, 11.185, 6.5], ["Ru", 3.968, 13.584, 6.5], ["Ru", 2.645, 1.591, 6.5], ["Ru", 1.323, 3.989, 6.5], ["Ru", 0.0, 6.388, 6.5], ["Ru", 3.968, 8.786, 6.5], ["Ru", 2.645, 11.185, 6.5], ["Ru", 2.044, 0.539, 31.837], ["Ru", 3.808, 2.937, 31.837], ["Ru", 0.281, 5.336, 31.837], ["Ru", 2.044, 7.734, 31.837], ["Ru", 3.808, 10.133, 31.837], ["Ru", 0.281, 12.531, 31.837], ["Al", 1.163, 2.937, 31.837], ["Al", 2.926, 5.336, 31.837], ["Al", 4.69, 7.734, 31.837], ["Al", 1.163, 10.133, 31.837], ["Al", 2.926, 12.531, 31.837], ["Al", 4.69, 0.539, 31.837], ["Ru", 0.281, 1.738, 33.941], ["Ru", 2.044, 4.137, 33.941], ["Ru", 3.808, 6.535, 33.941], ["Ru", 0.281, 8.934, 33.941], ["Ru", 2.044, 11.332, 33.941], ["Ru", 3.808, 13.731, 33.941], ["Al", 4.69, 4.137, 33.941], ["Al", 1.163, 6.535, 33.941], ["Al", 2.926, 8.934, 33.941], ["Al", 4.69, 11.332, 33.941], ["Al", 1.163, 13.731, 33.941], ["Al", 2.926, 1.738, 33.941], ["Ru", 1.326, 13.541, 15.004], ["Ru", 0.008, 1.593, 15.046], ["Ru", 3.934, 3.94, 15.005], ["Ru", 2.651, 6.467, 14.954], ["Ru", 1.295, 8.826, 15.026], ["Ru", 0.006, 11.2, 14.901], ["Ru", 3.947, 13.574, 15.002], ["Ru", 2.647, 1.543, 14.911], ["Ru", 1.311, 3.931, 14.984], ["Ru", 0.002, 6.332, 14.956], ["Ru", 3.983, 8.777, 14.999], ["Ru", 2.655, 11.234, 15.027], ["Ru", -0.002, -0.003, 12.88], ["Ru", 3.981, 2.403, 12.904], ["Ru", 2.643, 4.785, 12.926], ["Ru", 1.316, 7.214, 12.896], ["Ru", 0.006, 9.568, 12.907], ["Ru", 3.948, 12.001, 12.89], ["Ru", 2.649, 14.359, 12.894], ["Ru", 1.296, 2.385, 12.908], ["Ru", -0.004, 4.783, 12.914], ["Ru", 3.961, 7.209, 12.902], ["Ru", 2.643, 9.605, 12.896], ["Ru", 1.333, 12.01, 12.888], ["Ru", 1.32, 13.583, 10.753], ["Ru", -0.004, 1.585, 10.758], ["Ru", 3.961, 3.989, 10.768], ["Ru", 2.641, 6.377, 10.759], ["Ru", 1.321, 8.789, 10.759], ["Ru", -0.004, 11.175, 10.741], ["Ru", 3.969, 13.58, 10.754], ["Ru", 2.641, 1.592, 10.748], ["Ru", 1.323, 3.984, 10.773], ["Ru", -0.005, 6.389, 10.761], ["Ru", 3.966, 8.788, 10.76], ["Ru", 2.641, 11.183, 10.757], ["N", 0.036, 5.61, 16.852], ["N", 2.668, 7.012, 16.871], ["N", 5.283, 8.476, 16.72], ["N", 2.685, 9.835, 16.583], ["N", 5.283, 11.353, 16.858], ["N", 2.657, 12.801, 16.62], ["N", 0.005, 14.278, 16.532], ["N", 2.641, 1.304, 16.871], ["N", 0.05, 2.782, 16.739], ["N", 2.632, 4.156, 16.717], ["Ti", 0.983, 4.165, 17.829], ["Ti", 3.615, 5.592, 17.762], ["Ti", 0.947, 7.04, 17.782], ["Ti", 3.604, 8.468, 17.838], ["Ti", 0.96, 9.913, 17.71], ["Ti", 3.568, 11.358, 17.785], ["Ti", 0.949, 12.813, 17.776], ["Ti", 3.608, 14.235, 17.764], ["Ti", 0.94, 1.301, 17.819], ["Ti", 3.609, 2.734, 17.752], ["N", 1.781, 5.608, 19.128], ["N", 4.424, 7.047, 19.108], ["N", 1.787, 8.501, 19.083], ["N", 4.432, 9.927, 19.086], ["N", 1.793, 11.36, 19.046], ["N", 4.436, 12.802, 19.053], ["N", 1.789, 14.237, 19.076], ["N", 4.438, 1.28, 19.079], ["N", 1.786, 2.711, 19.109], ["N", 4.428, 4.154, 19.108], ["Ti", 2.617, 4.157, 20.322], ["Ti", 5.275, 5.621, 20.32], ["Ti", 2.668, 7.042, 20.33], ["Ti", 0.044, 8.5, 20.298], ["Ti", 2.668, 9.934, 20.3], ["Ti", 0.033, 11.373, 20.289], ["Ti", 2.686, 12.809, 20.267], ["Ti", -0.004, 14.218, 20.323], ["Ti", 2.689, 1.284, 20.318], ["Ti", 0.043, 2.708, 20.324], ["N", 3.52, 5.62, 21.524], ["N", 0.881, 7.045, 21.531], ["N", 3.548, 8.493, 21.523], ["N", 0.93, 9.933, 21.509], ["N", 3.581, 11.377, 21.52], ["N", 0.923, 12.799, 21.513], ["N", 3.585, 14.23, 21.554], ["N", 0.909, 1.288, 21.552], ["N", 3.547, 2.705, 21.514], ["N", 0.908, 4.147, 21.547], ["Ti", 4.388, 4.168, 22.672], ["Ti", 1.745, 5.599, 22.801], ["Ti", 4.36, 7.046, 22.861], ["Ti", 1.758, 8.481, 22.812], ["Ti", 4.437, 9.926, 22.805], ["Ti", 1.794, 11.348, 22.741], ["Ti", 4.432, 12.792, 22.839], ["Ti", 1.821, 14.203, 22.726], ["Ti", 4.43, 1.283, 22.903], ["Ti", 1.721, 2.729, 22.996], ["N", 5.243, 5.606, 24.04], ["N", 2.584, 7.052, 23.956], ["N", 0.037, 8.472, 23.765], ["N", 2.732, 9.924, 23.898], ["N", 0.129, 11.351, 23.901], ["N", 2.672, 12.78, 23.936], ["N", 0.165, 14.244, 24.023], ["N", 2.731, 1.255, 23.821], ["N", 5.19, 2.837, 23.883], ["N", 2.726, 4.178, 23.773], ["Ru", 1.958, 11.281, 25.405], ["Ru", 3.817, 13.777, 25.384], ["Ru", 0.201, 1.666, 25.509], ["Ru", 2.169, 4.143, 25.639], ["Ru", 3.87, 6.53, 25.554], ["Ru", 0.262, 8.906, 25.638], ["Al", 1.178, 13.676, 25.604], ["Al", 2.858, 1.742, 25.652], ["Al", 4.825, 4.142, 25.457], ["Al", 1.195, 6.525, 25.491], ["Al", 2.93, 8.897, 25.549], ["Al", 4.645, 11.374, 25.643], ["Ru", 0.258, 12.546, 27.606], ["Ru", 2.035, 0.504, 27.607], ["Ru", 3.813, 2.974, 27.598], ["Ru", 0.332, 5.31, 27.587], ["Ru", 2.025, 7.752, 27.581], ["Ru", 3.794, 10.132, 27.586], ["Al", 4.662, 0.554, 27.693], ["Al", 1.135, 2.884, 27.681], ["Al", 2.974, 5.387, 27.699], ["Al", 4.666, 7.695, 27.676], ["Al", 1.174, 10.179, 27.707], ["Al", 2.909, 12.522, 27.627], ["Ru", 3.798, 13.725, 29.743], ["Ru", 0.284, 1.731, 29.759], ["Ru", 2.06, 4.133, 29.747], ["Ru", 3.818, 6.536, 29.765], ["Ru", 0.265, 8.93, 29.743], ["Ru", 2.042, 11.346, 29.745], ["Al", 2.935, 1.741, 29.725], ["Al", 4.706, 4.133, 29.734], ["Al", 1.174, 6.534, 29.727], ["Al", 2.91, 8.935, 29.732], ["Al", 4.682, 11.328, 29.736], ["Al", 1.151, 13.729, 29.745]]}, "run_times": ["r²SCAN relaxation of a bulk crystal, in our DFT code, 2 runs (2 atoms): 5 to 8 s each on 8 vCPUs (AMD EPYC).", "r²SCAN relaxation of a bulk crystal, in our DFT code (2 atoms): 8 s on 16 vCPUs (AMD EPYC).", "r²SCAN relaxation of the bulk crystals on their common plane lattice, in our DFT code (2 atoms): 85 s on 16 vCPUs (Intel Xeon).", "search for the stack's forms with the learned potentials PET-MAD-XS and PET-MAD, 2 runs (190 atoms): 1,189 to 1,496 s each on 16 vCPUs (AMD EPYC).", "r²SCAN relaxation of the stack, in our DFT code, 3 runs (189 to 190 atoms): 1,744 to 2,087 s each on 32 vCPUs (AMD EPYC 9755, Intel Xeon).", "r²SCAN single point of a strained bulk crystal, in our DFT code (2 atoms): 53 s on 16 vCPUs (Intel Xeon).", "r²SCAN single point, in our DFT code (190 atoms): 8,657 s on 32 vCPUs (Intel Xeon).", "r²SCAN relaxation of one of the parted halves, in our DFT code, 3 runs (60 atoms): 128 to 261 s each on 16 vCPUs (Intel Xeon).", "r²SCAN single point, in our DFT code, 3 runs (60 atoms): 761 to 1,882 s each on 16 vCPUs (AMD EPYC, Intel Xeon).", "PBEsol relaxation of a bulk crystal, in our DFT code (2 atoms): 10 s on 8 vCPUs (AMD EPYC).", "PBEsol relaxation of a bulk crystal, in our DFT code (2 atoms): 12 s on 16 vCPUs (AMD EPYC).", "PBEsol single point, in our DFT code, 2 runs (60 atoms): 380 to 517 s each on 16 vCPUs (AMD EPYC, Intel Xeon).", "RPBE relaxation of a bulk crystal, in our DFT code (2 atoms): 10 s on 8 vCPUs (AMD EPYC).", "RPBE relaxation of a bulk crystal, in our DFT code (2 atoms): 10 s on 16 vCPUs (AMD EPYC).", "RPBE single point, in our DFT code, 2 runs (60 atoms): 378 to 403 s each on 16 vCPUs (AMD EPYC, Intel Xeon).", "r²SCAN relaxation of one of the parted halves, in our DFT code, 2 runs (130 atoms): 25 to 30 s each on one H100.", "r²SCAN single point, in our DFT code, 2 runs (130 atoms): 77 to 95 s each on one H100.", "PBEsol single point, in our DFT code, 3 runs (130 to 190 atoms): 34 to 44 s each on one H100.", "RPBE single point, in our DFT code, 3 runs (130 to 190 atoms): 28 to 43 s each on one H100.", "r²SCAN transmission in our DFT code (310 atoms): 183 s on one H100.", "PBEsol transmission in our DFT code (310 atoms): 164 s on one H100.", "LAK transmission in our DFT code (310 atoms): 221 s on one H100."]}